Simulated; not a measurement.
{"property": "capture of carriers at a defect's level", "host": "β-Ga₂O₃", "formula": "Ga2O3", "space_group": "C2/m", "defect": "vanadium (V, which isn't a vacancy) on a site of Ga", "symbol": "V_Ga", "level": "(+2/+1)", "lies_on": "site 1 of Ga's 2 kinds (4 O at a mean 1.84 Å in the crystal)", "method": "Every value is calculated by DFT, and not measured, in our plane-wave PAW DFT code. Each is under its method's name: the screened hybrid HSE06; DD-r²SCAN, which is r²SCAN with a share of 1/ε∞ = 0.265 of unscreened exact exchange; the middle-range hybrid HISS; or plain r²SCAN, whose gap is too narrow. The cell has 170 sites, on r²SCAN's lattice, with one mean-value k-point and smooth cutoffs centred on 510 eV (HSE06 and HISS) and 540 eV (DD-r²SCAN and r²SCAN). Each charge's start came from a search of many sites, shapes and spins in r²SCAN and HSE06. HSE06 relaxed those starts. To find two states that a downhill path joins, one charge's structure is then given the other charge and relaxed. Each method relaxed both states at those spins, and followed each along the line through the minima, with closed shells kept unpolarised. Lower electronic states were searched for at both minima's structures, and not at the other points. The points take a looser SCF tolerance than the default, which moved a test's energy by under 0.2 meV. Where the carrier leaves its orbital on the defect, the difference of the two curves is extended as a straight line. Levels have Kumagai and Oba's correction (Phys. Rev. B 89, 195205), and count from that method's own band edges. The ions beyond the cell are added, as a second vibration that a point charge displaces, to the relaxation energies, Huang–Rhys factors, light, barriers and cross-sections. Cross-sections follow Alkauskas, Yan and Van de Walle (Phys. Rev. B 90, 075202), on each method's anharmonic curves. All take HSE06's electron–phonon coupling with the bands within 26 meV of the edge, uncorrected for the cell's charge, and a point charge's Sommerfeld factor at HSE06's harmonic mean mass. That analysis is by our own code. There is no spin–orbit coupling, dispersion term, vibrational entropy or narrowing of the gap by vibrations.", "lab_check": {"result": "This kind missed most of the marks that were set before it was compared with measurements. Only its levels passed. The figures are HSE06's, mostly for Si, Ge and GaN, and no gate oxide or silicon nitride was checked.", "levels": "Passed in HSE06 and DD-r²SCAN, and missed in the other two. 55 of 57 were found, and missed by 0.13 eV on average (10% of the gap), and by up to 0.67. DD-r²SCAN's missed by 0.13, HISS's by 0.18 and r²SCAN's by 0.28. Differences within a host missed by 0.14 eV, which is 90% of their mean size, though those over 0.2 eV had the right sign in 93% of pairs. The only three in oxides (Ga₂O₃ and ZnO) were all about 0.4 eV too shallow (34 to 71% of their depth). HSE06's gaps of GaN and AlN are 8% too narrow, and the other hybrids' 5 to 16% too wide. Oxides' gaps may be further off.", "relaxation_energies": "Missed. 20 were too large by 0.17 eV on average (53% of the measured mean), as an offset and not a factor, and the other hybrids' were larger still. In GaN about 0.07 eV of that comes from how the measured ones are defined. Changes within a host were good to 28%, and those over 0.1 eV had the right sign in 96% of pairs. Ten phonon energies were 37% too low, largely as they leave out the ions beyond the cell.", "light": "Missed. All 16 energies were too low, by 0.45 eV on average (17%; DD-r²SCAN's missed by 12% and HISS's by 11%) and by up to 1.3 in ZnO, though changes over 0.2 eV within a host all had the right sign. Ten widths in GaN were within 11% on average, but their order was unreliable.", "cross_sections": "Missed badly. 30 of 44 got a value. The 16 that release under three times their relaxation energy were off by a median factor of 10, and by up to 10⁵. The other 14 were off by a median factor of about 6,000, and by up to 10¹⁰ or more, nearly all too low, as were all 7 at attractive centres.", "barriers": "Missed. The cross-sections' own had a value for only 11, which missed by 0.02 eV on average, or as much as their size. Of the 16 classical barriers on the curves, 8 were under 0.1 eV, and the rest were 0.12 to 2.3 eV. So a high barrier or a small cross-section here doesn't show that the real capture is slow."}, "known_error": "A random sample, of 69 levels of 25 defects, was repeated in HSE06 in a cell about twice as large, at one k-point. In gaps over 2 eV the levels moved by 0.3% of the gap on average, the relaxation energies by 1.5% of their mean and the barriers by 5% of theirs. In narrower gaps those were 1.3%, 7% and 27%, the last mostly in a few cases. Cross-sections typically moved under twofold, but at worst by over 10⁵ (in Ge). By the later, fuller set of those repeats, about one in nine distances between the minima, and one in seven Huang–Rhys factors, moved by 10% or more. Searching 26 crossings in all coordinates changed their barriers by about 20% of their mean, and lowered 5 by over 0.1 eV. In a small cell, VASP's HSE06 repeated 172 sums of the two relaxation energies to 0.3% of their mean in the wider gaps, and to 0.5% in the narrower. In one more it ended in another electronic state, and was 55% higher. A barrier that rests on an extended curve is rough. Searching 47 defects again, with three times the random moves, found a state that was over 0.1 eV lower at 5 of their 154 stable charges (3%), all in oxides.", "definitions": "Q is the mass-weighted distance along the straight line from the higher charge's minimum (x = 0) to the lower's (x = 1). A charge's relaxation energy is its energy at the other's structure above its own minimum. Its phonon energy is from the cell's curvature along Q about that minimum, and its Huang–Rhys factor counts the phonons in its relaxation. A barrier on the curves is the least classical energy at which the two states meet, with the carrier at its band's edge. Tunnelling or a crossing off the line can make a real activation energy far lower, and a repulsive centre's field adds to it. Marcus's is (released − λ)²/4λ, for the mean relaxation energy λ, where the two are within twofold. A capture is inverted if it releases more than the final charge's relaxation energy. Light's energies are vertical ones, between the level and that band's edge. They're given where they lie in the gap and both charges keep the carrier on the defect, and don't show that it glows. A width is at half height, for a Gaussian. It takes one vibration along the line for all those in the cell, and so is narrower than they would give wherever soft and stiff ones both take part. A cross-section is for direct capture by many phonons alone, into one final structure, and is the coefficient over √(3kT/m), with the density-of-states mass. It leaves out capture through excited or hydrogen-like states, other vibrations, Auger capture and light, so a real one can be far larger. The carrier is taken to be in its band, though many oxides trap holes by themselves. A host's atom between the sites, with an empty site beside it, has sometimes just swung aside by about 1 Å, with its bonds whole. A small v is a vacancy.", "notes_with_values_in_HSE06_unless_they_name_another_method": ["In this host HSE06 traps a hole with no defect, about 0.24 eV from its band's edge. So a defect binds one only by as much as its level is deeper than that.", "Some of these results are doubtful; see the notes after them."], "band_gap_eV": {"HSE06": 4.21, "DD-r²SCAN": 5.54, "HISS": 5.39, "r²SCAN": 3.02}, "level_above_valence_band_eV": {"HSE06": 1.93, "DD-r²SCAN": 2.35, "HISS": 2.11, "r²SCAN": 1.47}, "distance_between_the_minima_u½Å": {"HSE06": 2.03, "DD-r²SCAN": 2.05, "HISS": 2.08, "r²SCAN": 1.99}, "longest_move_of_an_atom_Å": {"HSE06": 0.16, "DD-r²SCAN": 0.16, "HISS": 0.17, "r²SCAN": 0.15}, "part_of_each_relaxation_energy_from_ions_beyond_the_cell_eV": 0.3, "states": [{"charge": 2, "net_spin_μB": 0, "structure_in_HSE06": "One V lies on a 4-fold site of Ga, with 4 O at 1.69 to 1.71 Å.", "relaxation_energy_eV": {"HSE06": 1.27, "DD-r²SCAN": 1.36, "HISS": 1.41, "r²SCAN": 1.12}, "phonon_energy_meV": {"HSE06": 45, "DD-r²SCAN": 47, "HISS": 47, "r²SCAN": 43}, "Huang_Rhys_factor": {"HSE06": 25.0, "DD-r²SCAN": 26.0, "HISS": 27.0, "r²SCAN": 23.0}}, {"charge": 1, "net_spin_μB": 1, "structure_in_HSE06": "One V lies on a 4-fold site of Ga, with 4 O at 1.76 to 1.80 Å.", "relaxation_energy_eV": {"HSE06": 1.33, "DD-r²SCAN": 1.42, "HISS": 1.47, "r²SCAN": 1.18}, "phonon_energy_meV": {"HSE06": 46, "DD-r²SCAN": 47, "HISS": 48, "r²SCAN": 44}, "Huang_Rhys_factor": {"HSE06": 26.0, "DD-r²SCAN": 27.0, "HISS": 28.0, "r²SCAN": 24.0}}], "electron_capture": {"reaction": "V_Ga(+2) + e⁻ → V_Ga(+1)", "centre": "attractive", "energy_released_eV": {"HSE06": 2.28, "DD-r²SCAN": 3.19, "HISS": 3.28, "r²SCAN": 1.55}, "barrier_rests_on_an_extended_curve_in": "r²SCAN", "barrier_on_the_curves_eV": {"r²SCAN": 0.03}, "Marcus's_barrier_eV": {"HSE06": 0.19, "DD-r²SCAN": 0.58, "HISS": 0.58, "r²SCAN": 0.03}, "emitted_light_eV": {"HSE06": 0.95, "DD-r²SCAN": 1.78, "HISS": 1.8, "r²SCAN": 0.37}, "its_width_at_0_K_eV": {"HSE06": 0.63, "DD-r²SCAN": 0.65, "HISS": 0.66}, "absorbed_light_that_frees_the_carrier_eV": {"HSE06": 3.56, "DD-r²SCAN": 4.55, "HISS": 4.69, "r²SCAN": 2.67}, "doubts_on_the_cross_section": "An attractive centre often captures much faster through its hydrogen-like states.", "direct_multiphonon_cross_section_at_300_K_cm²": {"HSE06": 3.2e-16, "DD-r²SCAN": 7.9e-20, "HISS": 8.6e-20, "r²SCAN": 9.5e-15}, "its_range_among_the_hybrids_in_decades": 3.6, "in_HSE06": {"coupling_eV_per_u½Å": 0.016, "coupling_taken_at": "V_Ga(+1)", "Sommerfeld_factor_at_300_K": 15.0, "coefficient_at_300_K_cm³_per_s": 7.1e-09, "cross_section_cm²": {"150 K": 2.9e-16, "450 K": 4.5e-16}, "its_activation_energy_near_300_K_eV": 0.02}}, "hole_capture": {"reaction": "V_Ga(+1) + h⁺ → V_Ga(+2)", "centre": "repulsive", "energy_released_eV": {"HSE06": 1.93, "DD-r²SCAN": 2.35, "HISS": 2.11, "r²SCAN": 1.47}, "barrier_on_the_curves_eV": {"HSE06": 0.09, "r²SCAN": 0.03}, "Marcus's_barrier_eV": {"HSE06": 0.08, "DD-r²SCAN": 0.17, "HISS": 0.08, "r²SCAN": 0.02}, "emitted_light_eV": {"HSE06": 0.65, "DD-r²SCAN": 0.99, "HISS": 0.7, "r²SCAN": 0.35}, "its_width_at_0_K_eV": {"DD-r²SCAN": 0.62}, "absorbed_light_that_frees_the_carrier_eV": {"HSE06": 3.25, "DD-r²SCAN": 3.77, "HISS": 3.59, "r²SCAN": 2.65}, "doubts_on_the_cross_section": "A point charge overstates the repulsion of so heavy or weakly screened a carrier.", "direct_multiphonon_cross_section_at_300_K_cm²": {"HSE06": 9.8e-22, "DD-r²SCAN": 8.8e-23, "HISS": 9.2e-22, "r²SCAN": 4.3e-21}, "its_range_among_the_hybrids_in_decades": 1.0, "in_HSE06": {"coupling_eV_per_u½Å": 0.0059, "coupling_taken_at": "V_Ga(+2)", "Sommerfeld_factor_at_300_K": 1.4e-05, "coefficient_at_300_K_cm³_per_s": 5.9e-15, "cross_section_cm²": {"150 K": 2.3e-23, "450 K": 7e-21}, "its_activation_energy_near_300_K_eV": 0.13}}, "agreement_between_methods": {"the_level_lies": {"in the gap's lower half": "HSE06, DD-r²SCAN, HISS and r²SCAN"}, "the_lower_barrier_on_the_curves_is": {"the hole's": "HSE06, DD-r²SCAN and HISS", "neither, within 0.05 eV or both too high": "r²SCAN"}, "the_electron's_capture_is": {"inverted": "HSE06, DD-r²SCAN, HISS and r²SCAN"}, "the_hole's_capture_is": {"inverted": "HSE06, DD-r²SCAN, HISS and r²SCAN"}, "range_of_λ_among_the_hybrids_as_percent_of_its_mean": 10}, "atoms_in_HSE06": {"orbital_that_takes_the_carrier": "By Löwdin's projections at x = 0.5 and one k-point, which can make like atoms differ, it has 74% on V1 (mostly d) and 6% on O1 (mostly p), and 0% on the half of the atoms that is furthest from the defect.", "bonds_and_near_distances_that_change_most_Å_from_+2_to_+1": ["O2–Ga6 2.310 → 2.149", "O2–Ga5 2.300 → 2.145", "Ga2–O1 2.153 → 2.022", "O1–Ga1 2.144 → 2.021", "O3–Ga3 2.140 → 2.029", "O4–Ga4 2.139 → 2.029"], "columns": "atom | place at x = 0, in Å from the defect's middle | move to x = 1, in Å | moments at x = 0 and 1, in μB | Bader charges likewise", "nearest_atoms": ["V1 | 0.00 0.00 0.00 | -0.07 0.00 -0.01 | 0.00 0.92 | 2.35 2.19", "O1 | -0.48 0.00 -1.61 | 0.06 0.00 -0.12 | 0.00 0.01 | -1.10 -1.23", "O2 | -1.27 0.00 1.14 | -0.04 0.00 0.15 | 0.00 0.00 | -1.15 -1.27", "O3 | 0.89 -1.44 0.26 | 0.03 -0.03 0.02 | 0.00 0.02 | -1.14 -1.23", "O4 | 0.89 1.44 0.27 | 0.03 0.03 0.01 | 0.00 0.02 | -1.14 -1.23", "Ga1 | -0.10 1.58 -3.01 | 0.00 -0.03 0.03 | 0.00 0.00 | 2.06 2.06", "Ga2 | -0.10 -1.59 -3.02 | 0.00 0.04 0.04 | 0.00 0.00 | 2.05 2.06", "Ga3 | 3.00 -1.51 0.65 | -0.08 0.00 -0.01 | 0.00 0.01 | 2.05 2.05", "Ga4 | 2.99 1.51 0.66 | -0.08 0.00 -0.02 | 0.00 0.01 | 2.05 2.05", "Ga5 | -1.52 -1.58 2.79 | 0.01 0.04 -0.02 | 0.00 0.00 | 2.05 2.05", "Ga6 | -1.53 1.59 2.79 | 0.01 -0.04 -0.03 | 0.00 0.00 | 2.05 2.05"]}, "curves_in_HSE06": {"columns": "x | Q in u½Å | the cell's energy in eV above its own minimum, of V_Ga(+2) | of V_Ga(+1). Brackets mark a point that the curve leaves out, as one charge's electrons are changing their state there or before it, and a dash one that wasn't obtained.", "points": ["-1.57 | -3.17 | 2.606 | –", "-1.16 | -2.35 | 1.405 | –", "-0.76 | -1.55 | 0.605 | (2.967)", "-0.37 | -0.76 | 0.144 | 1.931", "0.00 | 0.00 | 0.000 | 1.030", "0.25 | 0.51 | 0.063 | 0.582", "0.50 | 1.01 | 0.248 | 0.260", "0.75 | 1.52 | 0.554 | 0.065", "1.00 | 2.03 | 0.976 | 0.000", "1.37 | 2.77 | 1.800 | 0.142", "1.75 | 3.55 | 2.922 | 0.603", "2.14 | 4.35 | 4.309 | 1.404", "2.55 | 5.17 | (5.958) | 2.606"]}, "host_crystal": {"primitive_cell_Å": ["0.0000 3.0398 0.0000", "-1.3888 0.0000 5.6410", "6.1283 -1.5199 0.0022"], "supercell_matrix": [[-2, -2, -1], [-4, 1, 0], [1, -1, -2]], "nearest_image_Å": 12.6, "means_over_directions_in_r²SCAN": {"optical_permittivity": 3.78, "static_permittivity": 11.0, "mean_longitudinal_optical_phonon_meV": 80}, "masses_of_one_band_and_valley_in_HSE06": {"electron": {"density_of_states": 0.27, "harmonic_mean": 0.27}, "hole": {"density_of_states": 3.7, "harmonic_mean": 3.6}}}, "notes_on_the_results": {"notes_with_values_in_HSE06_unless_they_name_another_method": ["This V_Ga(+1) lies 0.12 eV above the lowest that was found at that charge, which lies on site 2 of Ga's 2 kinds (6 O at a mean 2.00 Å in the crystal). The level between the two charges' lowest states, which needs a change of site, is at 1.80 eV from the valence band's edge."]}, "run_times": ["HSE06 relaxation and search for lower electronic states in our DFT code, 4 runs (170 atoms): 22 to 34 s each on one H100.", "HSE06 in our DFT code: both charges' relaxations, the points of both curves, and the searches for lower electronic states (170 atoms): 230 s on one H100.", "HSE06 relaxation of the perfect supercell, and band edges in the primitive cell, in our DFT code (170 atoms): 19 s on one H200.", "HSE06 electron–phonon couplings with the band edges in our DFT code (170 atoms): 185 s on one H100.", "DD-r²SCAN in our DFT code: both charges' relaxations, the points of both curves, and the searches for lower electronic states (170 atoms): 264 s on one H100.", "DD-r²SCAN relaxation of the perfect supercell, and band edges in the primitive cell, in our DFT code (170 atoms): 17 s on one H200.", "HISS in our DFT code: both charges' relaxations, the points of both curves, and the searches for lower electronic states (170 atoms): 271 s on one H100.", "HISS relaxation of the perfect supercell, and band edges in the primitive cell, in our DFT code (170 atoms): 51 s on one H200.", "r²SCAN in our DFT code: both charges' relaxations, the points of both curves, and the searches for lower electronic states (170 atoms): 1,070 s on 32 vCPUs (AMD EPYC 9755).", "r²SCAN relaxation of the perfect supercell, and band edges in the primitive cell, in our DFT code (170 atoms): 20 s on 32 vCPUs (AMD EPYC)."]}